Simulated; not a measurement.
{"formula": "Fe3Pt", "space_group": "Fm-3m", "property": "plasma frequency and Fermi velocity", "method": {"name": "r²SCAN", "program": "The DFT code and BoltzTraP2 26.3.1", "known_error": "In our tests on 28 metals, its plasma frequencies missed the measured ones by 13% in the median and were mostly too high, most of all in the magnets Fe and FeSn, at 1.7 and 2.6 times the measured."}, "notes": ["BoltzTraP2 interpolated the bands from 145 irreducible k-points. The sums over the Fermi surface are at 300 K, without spin–orbit coupling. The plasma frequency is Drude's, unscreened. All electrons are taken to have one mean free path λ, which isn't calculated. Correlations that make electrons heavier are left out.", "These are the figures of the magnetic order that is given, and can change much with that order.", "The remaining notes are on the crystal's structure and ground state.", "r²SCAN puts the magnetic metals Cr, Fe and Co too low in energy beside many of their compounds, so one that has been made can seem unstable, most of all where that element is among its competing phases.", "r²SCAN can give a metal moments that are too large, or that the real one lacks, and can choose the wrong order."], "caution": "The crystal's structure or ground state is in some doubt; see the notes after the results.", "values": {"plasma_frequency_eV": 6.25, "rms_fermi_velocity_1e5_m_per_s": 5.7, "resistivity_times_mean_free_path_1e-16_ohm_m2": 9.96, "spin_polarisation_of_current_percent": 77}, "structure": {"cell": {"a": 5.923}, "sites": [["Fe", "4a", 0, 0, 0], ["Fe", "8c", 0.25, 0.25, 0.25], ["Pt", "4b", 0.5, 0.5, 0.5]], "relaxed_in": "r²SCAN", "starting_structure": "a calculated one from the Open Quantum Materials Database"}, "ground_state": {"method": "r²SCAN", "program": "dft", "energy_above_hull_meV_per_atom": 26, "magnetic_order": "ferromagnetic"}, "notes_on_the_results": {"notes": ["The mean plasma frequency is 5.88 eV for the majority spin and 2.11 eV for the minority spin, which add in squares. In these sums the two spins have 0.13 and 0.46 states per eV and atom, with root-mean-square velocities of 11.3 and 2.19 × 10⁵ m/s. With one relaxation time, the current's spin polarisation is 77%, in favour of the majority spin.", "The remaining notes are on the crystal's structure and ground state.", "The crystal lies 26 meV per atom above another structure of this formula, one from Alexandria in space group Pm-3n."]}, "run_times": {"this_property": ["r²SCAN single point with band energies, 3 runs (4 atoms, 16×16×16 k-mesh, spin-polarised): from 14 s (bands at 56 k-points) to 19 s (bands at 320 k-points) on 4 vCPUs (AMD EPYC), summing to 49 s.", "BoltzTraP2, band interpolation and Boltzmann transport, 2 runs (4 atoms, 8 bands): 22 s (56 irreducible k-points) and 23 s (145 irreducible k-points) on 4 vCPUs (Intel Xeon).", "Together these used 6.3 vCPU-minutes."]}}